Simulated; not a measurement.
{"property": "cleavage", "host": "Re", "host_structure": "hcp", "plane": "(1 0 -1 0)", "series": ["The cleavage of hcp Re", "The cleavage of hcp crystals on (1 0 -1 0)"], "definition": "The work of separation is the energy to part the crystal at a cut, per unit area, and so is the sum of the two new faces' energies. The rigid one moves the two sides apart with no atom relaxed, and the traction is its slope with the opening. The cut is the one with the lowest relaxed work that was found in the plane's own cell, and the lowest work also counts any wider cell that was searched. Griffith's toughness is the stress intensity at which a sharp mode-I crack on this plane releases the lowest work, by anisotropic elasticity in plane strain. It is given as a range over the directions of the crack's front. It leaves out lattice trapping and plastic flow, so a ductile metal's real toughness is far higher. The z axis is the plane's normal, so a slab's upper face is (1 0 -1 0).", "method": "r²SCAN in VASP 6.6.1 (a patched build), on 14 atoms that are 16.7 Å thick, in a cell of 2.76 × 4.46 Å, with about 12.5 Å of vacuum once they're apart. The learned potential PET-MAD ranked 3 cuts of the plane's own cell, and searched the lowest for other forms, in 36 relaxations from shakes and bursts of heat. It searched 3 doubled cells and the 2×2 one likewise, for reconstructions and stepped cuts, in 570 more. r²SCAN then relaxed the starts that are listed, and every value and structure here is DFT's. No atom was added or removed, and a reconstruction of a longer period would be missed. Proposed forms in which a layer peels off, or a whole dense plane of a clean face slides onto other sites, were left out, since in a metastable crystal they begin another phase. The slab's middle, with 4 of its atoms, was held as in the crystal. The rest was relaxed on 96 k-points, and the energy is on 242 k-points, with Methfessel–Paxton smearing of 0.16 eV and, where its faces differ, a dipole correction. A relaxation had that only if the slab has a gap and its two vacuum levels differ by over 1 eV. The closed cell has the same points in the plane, and its cut was opened by lengthening its third vector, with fewer points along that as it opens, which can move the curve's tail by up to 3% of the work. All values are from plane waves to 600 eV and the PAW dataset Re_sv_GW (but Re_pv in PBEsol). Stresses were corrected for the basis's Pulay stress. Moments, parallel on each face, were tried on any d elements among the atoms that lose bonds. A magnetic state is given if it's over 4 meV lower, so where moments are just setting in, a traction can be too high by a few per cent of the peak. PBEsol, RPBE and r²SCAN+rVV10 repeated the key energies, and the traction at r²SCAN's peak, as single points on its structures, strained to their own lattices, but for r²SCAN+rVV10, which is on r²SCAN's. The other functionals had the starting moments of r²SCAN's magnetic states, and tried no others. Bader's charges are from critic2. Neighbours are listed out to 3.34 Å, or to 1.22 times the nearest one's distance if that is more, and gaps are those on the k-mesh. There is no spin–orbit coupling, zero-point motion or temperature.", "known_errors": "The main method missed its check against published measurements, most of them taken from abstracts or at second hand: Griffith's toughness was off by 64% (1.3 MPa√m) at the median of 12 measured planes of metallic crystals, and too low in 9, as plastic flow adds to the real one, and the order was right in 60% of the pairs whose measurements differ by over 30%. The plane of lowest toughness was one that is seen to cleave most readily in 36 of 47 crystals. In a sample of planes, a finer k-mesh or a thicker slab moved the work by under 1%, but by 3% where a face reconstructs deeply. Single points in a second code, our DFT code, on the same structures gave most works within 2%, and all within about 4%. With dispersion a slab still attracts its images: twice the vacuum raised such functionals' works by up to 0.013 J/m², which is 3% of a layered crystal's. A harder search of the wider cells was then added wherever a wider form competes, except in metallic elements, but such a plane may have a still lower one. The traction is that of the cut of the lowest rigid work, and on the learned potential another cut's peak is over 10% lower in 4% of planes.", "doubts": ["Some of these results are doubtful; see the notes after them."], "rigid_work_of_separation_J_per_m2": {"r2SCAN": 6.52, "PBEsol": 6.82, "RPBE": 5.73, "r2SCAN+rVV10": 7.34}, "relaxed_work_of_separation_J_per_m2": {"r2SCAN": 6.25, "PBEsol": 6.55, "RPBE": 5.48, "r2SCAN+rVV10": 7.06}, "agreement_on_the_lowest_work": "The methods span 1.58 J/m², or 25% of their mean size.", "peak_traction_GPa": {"r2SCAN": 42.0, "PBEsol": 44.0, "RPBE": 38.5, "r2SCAN+rVV10": 44.2}, "agreement_on_the_traction": "The methods span 5.7 GPa, or 14% of their mean size.", "opening_at_the_peak_r2SCAN_ang": 0.45, "Griffith_toughness_r2SCAN_MPa_sqrt_m": [1.77, 1.81], "stiffness_along_the_normal_r2SCAN_GPa": 645, "cut": {"bonds_broken_in_the_cell": "2 Re–Re of 2.74 Å, 4 Re–Re of 2.76 Å", "outermost_atoms": "1 Re on both faces", "gap_between_its_atomic_planes_ang": 1.59, "bonds_broken_per_nm2": 48.8, "rigid_work_per_broken_bond_r2SCAN_eV": 0.83}, "perfect_crystal_r2SCAN": {"space_group": "P6_3/mmc (194)", "conventional_cell_to_which_the_indices_refer": {"a_ang": 2.756, "c_ang": 4.462, "gamma": 120.0}, "atoms": [{"element": "Re", "neighbours_ang": "6 Re at 2.740, 6 Re at 2.756", "bader_charge_e": 0.0}]}, "rigid_opening_r2SCAN": {"columns": ["opening_ang", "energy_J_per_m2", "traction_GPa"], "rows": ["0 | 0.0 | -0.11", "0.15 | 0.22 | 26.7", "0.3 | 0.733 | 39.3", "0.45 | 1.354 | 42.0", "0.5 | 1.562 | 42.0", "0.6 | 1.978 | 41.6", "0.8 | 2.78 | 37.3", "1.05 | 3.629 | 31.1", "1.4 | 4.581 | 23.3", "1.9 | 5.492 | 13.5", "2.6 | 6.122 | 5.6", "3.6 | 6.43 | 1.43", "apart | 6.525 | –"]}, "starts_on_the_coarser_mesh_r2SCAN": [{"start": "the rigid cut", "work_J_per_m2": 6.25, "ended": "as the one given"}, {"start": "a shake of the best", "work_J_per_m2": 6.26}], "relaxed_slab_r2SCAN": {"work_function_eV": 4.7, "outermost_atoms_of_either_face": [{"element": "Re", "depth_ang": 0.0, "moved_outwards_ang": -0.14, "moved_sideways_ang": 0.0, "neighbours_ang": "2 Re at 2.643, 4 Re at 2.704, 2 Re at 2.756", "bader_charge_e": -0.11}, {"element": "Re", "depth_ang": 0.66, "moved_outwards_ang": 0.0, "moved_sideways_ang": 0.0, "neighbours_ang": "4 Re at 2.704, 4 Re at 2.742, 2 Re at 2.756", "bader_charge_e": -0.02}, {"element": "Re", "depth_ang": 2.26, "moved_outwards_ang": -0.01, "moved_sideways_ang": 0.0, "neighbours_ang": "2 Re at 2.643, 4 Re at 2.734, 2 Re at 2.744, 4 Re at 2.759", "bader_charge_e": 0.09}], "structure": {"cell_ang": [[2.756, 0.0, 0.0], [0.0, 4.462, 0.0], [0.0, 0.0, 27.6]], "atoms_ang": ["Re 0.000 -1.115 6.387", "Re 1.378 -3.346 7.045", "Re 1.378 -1.115 8.643", "Re 2.756 -3.346 9.415", "Re 2.756 -1.115 11.036", "Re 4.135 -3.346 11.820", "Re 4.135 -1.115 13.411", "Re 5.513 -3.346 14.207", "Re 5.513 -1.115 15.799", "Re 6.891 -3.346 16.583", "Re 6.891 -1.115 18.204", "Re 8.269 -3.346 18.976", "Re 8.269 -1.115 20.573", "Re 9.648 -3.346 21.232"]}}, "notes_on_the_results": {"doubts": ["In r²SCAN this structure is unstable, or nearly so, even with no load: its lowest phonon is 0.86i THz at q = (0.667, -0.333, 0.5), and its stiffness's least eigenvalue 165 GPa. So the values are those of a crystal that may distort only as far as its cell and symmetry allow.", "The real crystal is stable. "]}, "run_times": ["r²SCAN relaxation of the crystal, in VASP (2 atoms): 520 s on 16 vCPUs (Intel Xeon).", "a search of cuts and their faces on the learned potential PET-MAD (14 atoms): 99 s on 16 vCPUs (Intel Xeon).", "r²SCAN relaxation of a slab, in VASP (14 atoms): 2,074 s on 16 vCPUs (Intel Xeon).", "r²SCAN trial of moments, in VASP (14 atoms): 2,817 s on 16 vCPUs (AMD EPYC).", "r²SCAN relaxation of a slab, from a shake, in VASP (14 atoms): 2,631 s on 16 vCPUs (AMD EPYC).", "r²SCAN single point of the closed cell, in VASP (14 atoms): 797 s on 16 vCPUs (AMD EPYC).", "r²SCAN single point of a slab, in VASP, 2 runs (14 atoms): 1,540 to 8,630 s each on 16 vCPUs (AMD EPYC, Intel Xeon).", "r²SCAN single point of a partly opened cut, in VASP, 11 runs (14 atoms): 1,140 to 2,139 s each on 16 vCPUs (AMD EPYC, Intel Xeon).", "PBEsol relaxation of the crystal, in VASP (2 atoms): 60 s on 16 vCPUs (AMD EPYC).", "PBEsol single point of the closed cell, in VASP (14 atoms): 402 s on 16 vCPUs (Intel Xeon).", "PBEsol single point of a slab, in VASP, 2 runs (14 atoms): 459 to 478 s each on 16 vCPUs (AMD EPYC, Intel Xeon).", "PBEsol single point of a partly opened cut, in VASP (14 atoms): 669 s on 16 vCPUs (Intel Xeon).", "RPBE relaxation of the crystal, in VASP (2 atoms): 86 s on 16 vCPUs (AMD EPYC).", "RPBE single point of the closed cell, in VASP (14 atoms): 388 s on 16 vCPUs (AMD EPYC).", "RPBE single point of a slab, in VASP, 2 runs (14 atoms): 465 to 697 s each on 16 vCPUs (AMD EPYC).", "RPBE single point of a partly opened cut, in VASP (14 atoms): 1,123 s on 16 vCPUs (Intel Xeon).", "r²SCAN+rVV10 single point of the closed cell, in VASP (14 atoms): 766 s on 16 vCPUs (AMD EPYC).", "r²SCAN+rVV10 single point of a slab, in VASP, 2 runs (14 atoms): 1,140 to 1,395 s each on 16 vCPUs (AMD EPYC).", "r²SCAN+rVV10 single point of a partly opened cut, in VASP (14 atoms): 1,593 s on 16 vCPUs (AMD EPYC).", "a search of faces in a wider cell on the learned potential PET-MAD, 4 runs (28 to 56 atoms): 301 to 1,063 s each on 16 vCPUs (AMD EPYC).", "r²SCAN phonons and stiffness of the unstrained crystal, in VASP (36 atoms): 6,871 s on 32 vCPUs (AMD EPYC)."]}